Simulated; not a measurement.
{"formula": "La3Ag3Sb4", "space_group": "I-43d", "property": "spin–orbit splittings at the band edges", "method": {"name": "r²SCAN with spin–orbit coupling", "program": "dft", "known_error": "In our tests on 11 semiconductors with no atom heavier than tellurium, r²SCAN's split-off energies were typically 5% under the measured ones (in Carrier and Wei, arXiv:cond-mat/0403409), while its gaps are usually too narrow, and its spin splittings have had only one test against measurement (Sakano et al., arXiv:1205.3005)."}, "notes": ["The bands, and so the gap, were made self-consistent with spin–orbit coupling, with no atom moved.", "Coordinates of k are in the reciprocal axes of the conventional cell.", "The remaining notes are on the crystal's structure and ground state.", "Without spin–orbit coupling, a narrow gap in r²SCAN+rVV10 of a compound of Sb, Te, Hg or Tl can be too wide as well as too narrow.", "With spin–orbit coupling a gap in r²SCAN+rVV10 is usually too narrow, so it needn't be nearer the real one than the gap without."], "caution": "The crystal's structure or ground state is in some doubt; see the notes after the results.", "structure": {"cell": {"a": 10.175}, "sites": [["La", "12a", 0.375, 0, 0.25], ["Ag", "12b", 0.875, 0, 0.25], ["Sb", "16c", 0.0824, 0.0824, 0.0824]], "relaxed_in": "r²SCAN+rVV10", "starting_structure": "a calculated one from the Alexandria database"}, "values": {"r²SCAN_gap_without_the_coupling_eV": 0.68, "r²SCAN_gap_with_the_coupling_eV": 0.56, "valence_top_at": "near k = (0.31, 0.02, 0)", "conduction_bottom_at": "Γ", "valence_spin_splitting_meV": 2, "conduction_spin_splitting_meV": 0}, "ground_state": {"method": "r²SCAN+rVV10", "program": "dft", "energy_above_hull_meV_per_atom": 44, "magnetic_order": "none"}, "notes_on_the_results": {"notes": ["Without the coupling, neither edge is a threefold level that lies clear of the other bands, so no split-off energy is given.", "Spins at the valence edge: the band's two branches lie 2.5 meV apart. The edge lies 0.193 Å⁻¹ from Γ, where time reversal makes them meet, and 92 meV higher than the band there. That is more than the splitting, so the edge has been moved by something else, and no linear coefficient describes it.", "Spins at the conduction edge: the band's two branches lie within 1 meV of each other. At Γ the level is fourfold, or nearly, so no one linear coefficient describes it.", "The remaining notes are on the crystal's structure and ground state.", "The ground state's band edges weren't searched for again with spin–orbit coupling, so its gap with that may be too wide."]}, "run_times": {"this_property": ["r²SCAN single point, 2 runs (20 atoms): 20 s (3×3×3 k-mesh) and 80 s (5×5×5 k-mesh) on 4 vCPUs (Intel Xeon).", "r²SCAN single point with band energies, 2 runs (20 atoms, 4×4×4 k-mesh, bands at 20 k-points): 21 to 26 s each on 16 vCPUs (Intel Xeon).", "r²SCAN single point with band energies (20 atoms, 4×4×4 k-mesh, bands at 9 k-points): 75 s on 4 vCPUs (Intel Xeon).", "r²SCAN+SOC single point with band energies (20 atoms, 3×3×3 k-mesh, with a search for the band edges over many further k-points): 92 s on 16 vCPUs (AMD EPYC).", "Together these used 49 vCPU-minutes."]}}